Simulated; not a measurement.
{"material": "amorphous SiO₂/largely crystalline HfO₂ with an oxide layer of 50% Ge and 50% Lu, at 10.9×10¹⁴ cations/cm²", "family": "thinner and thicker dipole layers between amorphous silica and largely crystalline hafnia", "design": {"dopant": "Ge", "codopant": "Lu", "share": 50, "cations": 12}, "added_cations_1e14_per_cm2": {"Ge": 5.44, "Lu": 5.44}, "method": "Learned potentials made this structure. NEP89 quenched the two films, and PET-MAD relaxed them, and then, with every mass set to 25 u, melted the middle of the stack at 5000 K, held it at 3200 K for 4.5 ps, cooled it to 1400 K in 9 ps and then to 100 K, and relaxed it. r²SCAN at 500 eV (PAW, Γ point, dipole correction) then relaxed it for up to 12 steps, towards 0.12 eV/Å. Atoms tagged 0 stayed where the potentials put them, and those tagged 2 moved as one body. The undoped stacks' and crystalline oxides' values were calculated beforehand in the DFT code, with the same PAW files. A threshold shift is the vacuum step of a blank, which is the same stack with a layer of HfO₂, less this stack's. The blank's layer has as many cations as this one. What HSE06 adds to the blank is taken from a blank with eight. No cell was tested for whether bonds still join the silica to the hafnia.", "check_against_measurements": "At this dose the method failed its check. With La, Al and Y, mean shifts from the blank were 0.37 V off, where predicting no shift gives 0.29, though the three came out in the measured order. From the stack with no layer, which wasn't the check's zero, they were 0.20 V off. The measured values were interpolated or scaled from other doses, and the other elements and quantities are unchecked at this one. No measured shift was compared for Ge. No measured shift was compared for Lu.", "limits": "There is no silicon channel, gate metal or fixed charge, and the layer was put at the interface by hand. The potentials have no explicit long-range electrostatics. PET-MAD's energies favour large dipoles more than r²SCAN's do, so it probably exaggerates differences between layers. The slab's free faces can set its gap. The melt's height is fixed by an assumed volume for each oxide, which the added thickness mostly repeats.", "note": "This is one small glass. Its step scatters from glass to glass by 0.6 to 1.2 V, depending on the layer, so only the mean of many is a prediction. A state's shares are as the DFT code divides it among the atoms, and another division would give other shares.", "zero_of_the_shifts": "The blank only adds HfO₂ to HfO₂, which should shift nothing, yet its vacuum step lies 0.41 ± 0.05 V from that of the stack with no layer, for an unknown cause. So the zero of these shifts is unsure by about that much, and those from the blank were mostly more negative than the measured ones. This layer's mean shift is negative from the blank and positive from the stack with no layer, so the calculation doesn't show which way it moves a threshold.", "threshold_shift_of_all_cells_V": {"mean": -0.181, "standard_error": 0.082, "cells": 127, "mean_from_the_stack_with_no_layer": 0.219}, "r2SCAN": {"vacuum_step_hafnia_less_silica_eV": -1.869, "slab_gap_eV": 3.761, "highest_filled_state_shares": {"Si": 0.01, "O": 0.92, "Hf": 0.01, "Ge": 0.02, "Lu": 0.04}, "lowest_empty_state_shares": {"Si": 0.02, "O": 0.61, "Hf": 0.1, "Ge": 0.22, "Lu": 0.06}, "threshold_shift_V": 0.606, "largest_force_left_eV_per_angstrom": 0.405, "dopants": {"Ge": {"effective_coordination_number": 4.03, "oxygen_bond_angstrom": 1.767, "share_of_its_oxygens_on_Si": 0.26, "share_of_its_oxygens_on_Hf": 0.52}, "Lu": {"effective_coordination_number": 5.17, "oxygen_bond_angstrom": 2.194, "share_of_its_oxygens_on_Si": 0.38, "share_of_its_oxygens_on_Hf": 0.58}}, "Si_O_Si_bridges": 38, "oxygens_on_one_Si": 20, "O_O_bonds": 0}, "structure_from_the_learned_potentials": {"cell_angstrom": [10.5, 10.5, 31.0], "elements": "Si Si O O Si O Si O Si Si O O O O O O Si O O Si O O Si O O O O O Si O O O O Si O O Si Si O O Si O Si Si O O Si Si O O O O O O Si O O O O O O O Si O O Si O Si Si O O Si O O O Hf Hf O Hf Hf O Hf Hf O O O O O O Hf O O O O O O O O O Hf Hf O O O Hf Hf O O O Hf O O O O Hf O Hf O O Hf Hf O Hf Hf Hf Hf O O O O O Hf O Hf O O O O O Hf O O O Hf O Ge Lu O Lu O O O O Lu Ge O O Ge O Ge O Ge Lu O Ge O O Lu O O O O O O O Lu O", "tags": "101011110001111000100001101100000001100111100011101010011100011000010001112212221112122122111221222121121112122221211122121121211122221121211122111111111111111111111111111111111", "positions_angstrom": [[1.11, 5.063, 12.937], [3.743, 7.962, 6.46], [9.355, 4.734, 14.794], [6.683, 7.696, 8.354], [10.086, 6.123, 15.046], [1.234, 7.783, 9.81], [4.143, 1.268, 12.462], [2.711, 5.616, 9.491], [7.82, 4.75, 7.512], [2.595, 2.684, 7.789], [5.491, 1.182, 6.626], [2.929, 10.061, 17.988], [4.923, 5.202, 13.02], [6.095, 9.904, 10.73], [5.513, 0.538, 13.043], [7.615, 5.301, 9.031], [2.109, 6.927, 8.769], [10.08, 1.79, 8.625], [6.211, 6.737, 10.796], [6.416, 6.373, 9.239], [4.412, 10.348, 8.588], [3.906, 3.559, 8.108], [4.159, 0.345, 7.052], [7.548, 5.502, 13.187], [4.013, 1.127, 16.361], [9.396, 4.462, 7.349], [2.538, 5.047, 12.24], [8.639, 3.066, 12.808], [6.806, 7.455, 6.743], [1.114, 6.364, 7.637], [6.284, 1.548, 9.122], [2.072, 2.208, 9.225], [2.573, 7.153, 5.607], [4.028, 4.717, 9.229], [5.128, 5.672, 8.576], [0.263, 1.769, 11.178], [10.48, 8.836, 9.618], [6.64, 1.864, 7.557], [7.368, 5.939, 6.487], [9.847, 6.678, 19.289], [10.001, 8.09, 18.431], [8.692, 10.484, 15.999], [7.958, 3.178, 16.543], [9.496, 8.738, 6.815], [3.752, 9.564, 6.159], [1.523, 3.654, 7.116], [8.13, 4.192, 13.867], [0.726, 1.366, 9.674], [4.426, 4.093, 10.664], [0.493, 5.216, 5.42], [10.219, 1.01, 13.869], [6.892, 3.44, 7.28], [4.104, 7.536, 17.235], [9.544, 8.254, 8.376], [1.056, 6.641, 6.045], [1.019, 8.322, 17.858], [9.544, 8.864, 10.896], [0.811, 10.258, 9.488], [3.296, 7.754, 8.024], [2.926, 1.389, 6.898], [8.011, 1.134, 7.159], [0.863, 3.499, 13.336], [3.947, 4.268, 12.204], [10.473, 7.84, 5.862], [5.292, 7.533, 6.127], [9.605, 1.288, 7.131], [10.063, 10.273, 6.75], [5.275, 0.478, 9.808], [0.107, 3.94, 6.412], [7.954, 8.522, 6.272], [10.096, 2.412, 6.023], [5.914, 9.618, 12.324], [1.956, 5.534, 18.245], [0.636, 9.358, 21.922], [2.002, 4.01, 23.764], [8.722, 0.509, 25.145], [7.322, 2.338, 20.314], [4.72, 7.514, 23.57], [3.475, 0.511, 25.155], [6.136, 2.26, 24.045], [7.267, 3.458, 15.086], [1.846, 9.328, 19.63], [1.962, 2.558, 20.253], [9.973, 4.013, 23.559], [0.717, 2.264, 21.893], [9.972, 0.512, 23.563], [4.771, 2.264, 25.521], [5.992, 9.37, 21.873], [4.721, 0.515, 23.567], [0.889, 5.761, 24.045], [6.721, 6.572, 16.894], [6.205, 9.605, 16.663], [8.735, 2.174, 21.766], [9.97, 7.512, 23.56], [2.001, 7.513, 23.765], [4.503, 5.907, 19.933], [10.019, 2.264, 25.519], [7.579, 9.262, 25.569], [7.579, 5.757, 25.574], [4.287, 9.391, 16.54], [6.136, 9.261, 24.047], [1.95, 7.393, 20.382], [5.702, 7.281, 14.808], [2.329, 2.261, 25.58], [10.279, 7.546, 21.355], [10.017, 0.566, 21.256], [0.274, 5.675, 21.892], [2.33, 9.262, 25.58], [6.731, 7.216, 19.45], [3.474, 7.511, 25.157], [7.251, 0.511, 23.754], [4.721, 4.018, 23.57], [2.001, 0.511, 23.767], [3.687, 2.239, 21.177], [0.888, 2.261, 24.049], [6.052, 2.349, 21.889], [6.62, 5.442, 18.642], [6.073, 5.618, 21.955], [10.02, 9.257, 25.52], [8.725, 7.507, 25.146], [9.768, 3.938, 21.48], [7.578, 2.258, 25.568], [4.847, 0.485, 21.325], [6.522, 7.509, 21.327], [0.888, 9.26, 24.048], [6.069, 6.731, 12.776], [7.251, 4.011, 23.755], [8.174, 4.448, 17.55], [8.4, 7.876, 21.449], [7.053, 2.108, 17.394], [7.248, 7.509, 23.761], [3.474, 4.011, 25.156], [10.02, 5.758, 25.516], [8.724, 4.008, 25.144], [8.21, 4.266, 20.211], [2.723, 2.424, 18.302], [4.771, 5.762, 25.531], [3.934, 2.793, 12.894], [2.328, 5.762, 25.576], [4.711, 4.155, 21.358], [10.178, 9.086, 19.766], [2.693, 4.499, 20.831], [4.773, 9.264, 25.526], [6.134, 5.759, 24.052], [1.1, 5.963, 14.391], [2.759, 5.948, 19.743], [10.15, 7.796, 12.492], [5.763, 3.656, 19.631], [4.977, 2.611, 17.828], [4.236, 1.172, 10.848], [3.415, 9.887, 20.68], [3.105, 8.857, 15.042], [9.316, 7.443, 14.527], [7.55, 8.223, 15.632], [2.455, 1.092, 17.18], [3.588, 5.6, 15.528], [8.701, 8.511, 17.605], [9.94, 1.075, 15.588], [8.616, 0.808, 19.722], [5.074, 6.209, 16.17], [10.456, 5.779, 12.117], [10.24, 2.336, 12.718], [10.216, 4.913, 18.224], [5.261, 4.638, 17.305], [2.982, 9.139, 13.289], [9.492, 2.59, 16.411], [7.055, 8.719, 13.024], [2.155, 6.79, 16.408], [1.567, 8.39, 12.786], [2.91, 0.378, 13.035], [5.864, 0.938, 19.546], [0.318, 3.638, 19.768], [0.992, 0.789, 16.367], [10.458, 6.256, 16.594], [1.058, 0.751, 19.867], [7.683, 10.473, 17.949], [4.546, 8.619, 12.528]]}, "structure_after_r2SCAN": {"cell_angstrom": [10.5, 10.5, 31.0], "elements": "Si Si O O Si O Si O Si Si O O O O O O Si O O Si O O Si O O O O O Si O O O O Si O O Si Si O O Si O Si Si O O Si Si O O O O O O Si O O O O O O O Si O O Si O Si Si O O Si O O O Hf Hf O Hf Hf O Hf Hf O O O O O O Hf O O O O O O O O O Hf Hf O O O Hf Hf O O O Hf O O O O Hf O Hf O O Hf Hf O Hf Hf Hf Hf O O O O O Hf O Hf O O O O O Hf O O O Hf O Ge Lu O Lu O O O O Lu Ge O O Ge O Ge O Ge Lu O Ge O O Lu O O O O O O O Lu O", "tags": "101011110001111000100001101100000001100111100011101010011100011000010001112212221112122122111221222121121112122221211122121121211122221121211122111111111111111111111111111111111", "positions_angstrom": [[1.179, 4.78, 12.821], [3.743, 7.962, 6.46], [9.492, 4.624, 14.718], [6.683, 7.696, 8.354], [10.393, 5.912, 14.945], [1.22, 7.752, 9.834], [4.389, 1.215, 12.524], [2.725, 5.625, 9.504], [7.82, 4.75, 7.512], [2.595, 2.684, 7.789], [5.491, 1.182, 6.626], [3.384, 9.62, 17.772], [4.726, 5.417, 12.881], [6.184, 9.836, 10.646], [5.789, 0.466, 12.988], [7.615, 5.301, 9.031], [2.109, 6.927, 8.769], [10.08, 1.79, 8.625], [6.301, 6.69, 10.819], [6.416, 6.373, 9.239], [4.412, 10.348, 8.588], [3.906, 3.559, 8.108], [4.159, 0.345, 7.052], [7.395, 5.236, 13.397], [4.667, 0.659, 16.248], [9.396, 4.462, 7.349], [2.507, 4.606, 11.992], [8.696, 2.931, 12.784], [6.806, 7.455, 6.743], [1.114, 6.364, 7.637], [6.284, 1.548, 9.122], [2.072, 2.208, 9.225], [2.573, 7.153, 5.607], [4.028, 4.717, 9.229], [5.128, 5.672, 8.576], [0.289, 1.615, 11.163], [10.492, 8.839, 9.599], [6.64, 1.864, 7.557], [7.368, 5.939, 6.487], [10.392, 6.225, 19.196], [10.476, 7.638, 18.341], [9.47, 10.252, 16.29], [8.468, 2.882, 16.579], [9.496, 8.738, 6.815], [3.752, 9.564, 6.159], [1.523, 3.654, 7.116], [8.224, 3.985, 13.926], [0.743, 1.329, 9.638], [4.567, 4.051, 10.599], [0.493, 5.216, 5.42], [10.282, 0.8, 13.859], [6.892, 3.44, 7.28], [4.47, 7.149, 17.25], [9.544, 8.254, 8.376], [1.056, 6.641, 6.045], [1.46, 7.931, 17.71], [9.626, 8.87, 10.923], [0.844, 10.228, 9.388], [3.296, 7.754, 8.024], [2.926, 1.389, 6.898], [8.011, 1.134, 7.159], [0.89, 3.272, 13.372], [4.051, 4.191, 12.125], [10.473, 7.84, 5.862], [5.292, 7.533, 6.127], [9.605, 1.288, 7.131], [10.063, 10.273, 6.75], [5.314, 0.44, 9.799], [0.107, 3.94, 6.412], [7.954, 8.522, 6.272], [10.096, 2.412, 6.023], [6.117, 9.539, 12.248], [2.433, 5.15, 18.08], [1.157, 8.938, 21.84], [2.542, 3.598, 23.674], [9.262, 0.097, 25.056], [7.88, 1.955, 20.291], [5.26, 7.103, 23.48], [4.015, 0.099, 25.065], [6.676, 1.849, 23.955], [7.617, 3.11, 15.203], [2.367, 8.928, 19.447], [2.501, 2.108, 20.121], [10.512, 3.601, 23.469], [1.279, 1.857, 21.801], [10.511, 0.1, 23.473], [5.311, 1.852, 25.432], [6.532, 8.973, 21.784], [5.261, 0.103, 23.477], [1.428, 5.349, 23.955], [7.083, 6.127, 16.791], [6.748, 9.292, 16.669], [9.292, 1.797, 21.733], [10.51, 7.1, 23.47], [2.541, 7.101, 23.675], [5.02, 5.486, 19.806], [10.559, 1.852, 25.429], [8.119, 8.85, 25.479], [8.118, 5.345, 25.484], [4.86, 8.879, 16.324], [6.676, 8.849, 23.957], [2.495, 6.993, 20.227], [5.878, 7.305, 14.964], [2.868, 1.849, 25.491], [10.838, 7.122, 21.249], [10.565, 0.159, 21.218], [0.86, 5.262, 21.805], [2.869, 8.85, 25.49], [7.214, 6.844, 19.37], [4.013, 7.099, 25.067], [7.79, 0.099, 23.664], [5.261, 3.607, 23.48], [2.541, 0.099, 23.677], [4.193, 1.832, 21.134], [1.428, 1.849, 23.959], [6.573, 1.939, 21.82], [7.021, 5.055, 18.621], [6.576, 5.215, 21.854], [10.56, 8.845, 25.43], [9.265, 7.096, 25.056], [10.346, 3.529, 21.381], [8.118, 1.847, 25.478], [5.363, 0.076, 21.217], [7.056, 7.106, 21.257], [1.427, 8.848, 23.958], [6.164, 6.684, 12.78], [7.791, 3.599, 23.665], [8.628, 4.165, 17.56], [8.942, 7.376, 21.348], [7.701, 1.755, 17.48], [7.788, 7.097, 23.672], [4.013, 3.599, 25.066], [10.56, 5.346, 25.426], [9.264, 3.596, 25.054], [8.751, 3.852, 20.189], [3.323, 1.93, 18.212], [5.31, 5.35, 25.441], [4.298, 2.775, 12.914], [2.868, 5.35, 25.486], [5.209, 3.737, 21.27], [10.701, 8.635, 19.666], [3.213, 4.07, 20.65], [5.312, 8.852, 25.436], [6.674, 5.347, 23.963], [1.375, 5.709, 14.236], [3.272, 5.535, 19.569], [10.409, 7.656, 12.367], [6.29, 3.248, 19.582], [5.554, 2.126, 17.77], [4.315, 1.09, 10.904], [3.953, 9.511, 20.488], [3.326, 8.586, 15.034], [9.664, 7.268, 14.45], [7.933, 7.801, 15.703], [3.072, 0.679, 16.977], [3.971, 5.246, 15.461], [9.129, 8.044, 17.575], [10.51, 0.898, 15.596], [9.112, 0.346, 19.782], [5.393, 5.809, 16.23], [10.527, 5.575, 12.073], [10.266, 2.131, 12.716], [10.767, 4.468, 18.074], [5.646, 4.228, 17.294], [3.188, 9.073, 13.328], [10.054, 2.471, 16.355], [7.236, 8.59, 12.914], [2.512, 6.516, 16.241], [1.781, 8.36, 12.735], [3.188, 0.336, 13.201], [6.387, 0.561, 19.472], [0.849, 3.188, 19.638], [1.708, 0.791, 15.973], [10.839, 5.945, 16.483], [1.561, 0.313, 19.782], [8.218, 10.071, 17.995], [4.741, 8.561, 12.544]]}, "run_times": ["melt and quench of 2 cells with the learned potential PET-MAD, 64 runs (177 atoms): 4,263 to 6,006 s each on 4 vCPUs (AMD EPYC).", "r²SCAN relaxation, 127 runs (177 atoms): 154 to 1,325 s each on 16 vCPUs (AMD EPYC, Intel Xeon).", "HSE06 single point, 4 runs (177 atoms): 616 to 988 s each on 16 vCPUs (AMD EPYC, Intel Xeon).", "r²SCAN relaxation (177 atoms): 655 s on 16 vCPUs (Intel Xeon)."]}